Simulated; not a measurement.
{"formula": "Sc6Co5Pt", "space_group": "Cmmm", "property": "magnetic ground state among collinear orders", "method": {"name": "r²SCAN", "program": "dft", "known_error": "On metals of V to Ni other than oxides and halides in our tests, it told rightly whether a magnet has a net moment or is an antiferromagnet in 82 of 96, made strong magnets' net moments 14% too large on average, and gave moments to 13 of 22 that have no magnetic order. Its competing phases and elements may have used any of our builds. Put on one zero, their energies agreed within 0.13 meV per atom in nine of ten, but about one magnetic run in fifty ended in another state."}, "notes": ["The moments are spins alone, and a site's is that within a sphere whose radius is about 0.4 of its atom's shortest bond.", "A label such as Sc1 counts that element's sites, in the structure's order.", "The values with spin–orbit coupling rest on a further run, with no atom moved and the spins started along c. All the others leave it out.", "The polarisation is averaged over about 0.1 eV.", "Moments that are too large can reverse the polarisation's sign, as they do in iron.", "In our tests r²SCAN made most magnetic metals' net moments too large, a few by over half. A weak moment can be several times too large, and even a large one may not be real."], "caution": "Some of these results are doubtful; see the notes after them.", "structure": {"cell": {"a": 4.487, "b": 13.446, "c": 6.342}, "sites": [["Sc", "4k", 0, 0, 0.2425], ["Sc", "8n", 0, 0.3301, 0.2468], ["Co", "2b", 0.5, 0, 0], ["Co", "4i", 0, 0.1655, 0], ["Co", "4j", 0, 0.1667, 0.5], ["Pt", "2c", 0.5, 0, 0.5]], "relaxed_in": "r²SCAN", "starting_structure": "a calculated one from the Alexandria database"}, "values": {"magnetic_order": "ferromagnetic", "kind_of_order_is_decided_in_this_method": true, "net_moment_μB_per_formula_unit": 1.69, "magnetisation_T": 0.1, "site_moments_μB": {"Sc1": -0.32, "Sc2": -0.34, "Co1": 1.27, "Co2": 1.2, "Co3": 1.29, "Pt": 0.1}, "spin_polarisation_at_fermi_level_percent": 37, "with_spin_orbit": {"sizes_of_spin_moments_μB": {"Sc": 0.33, "Co": 1.26}, "net_spin_moment_μB_per_formula_unit": 1.79}, "without_it_on_the_same_k_points": {"sizes_of_spin_moments_μB": {"Sc": 0.33, "Co": 1.26}, "net_spin_moment_μB_per_formula_unit": 1.77}, "list_of_orders": [{"order": "parallel spins", "energy_meV_per_magnetic_atom": 0}, {"order": "spins opposed in none of the Co1–Co2 pairs at 3.16 Å, all of the Co2–Co3 pairs at 3.17 Å and none of the Co1–Co2 pairs at 4.50 Å", "energy_meV_per_magnetic_atom": 16.0}, {"order": "spins opposed in half of the Co1–Co2 pairs at 3.16 Å, none of the Co2–Co3 pairs at 3.17 Å and all of the Co1–Co2 pairs at 4.50 Å", "energy_meV_per_magnetic_atom": 32}, {"order": "spins opposed in all of the Co1–Co2 pairs at 3.16 Å, none of the Co2–Co3 pairs at 3.17 Å and all of the Co1–Co2 pairs at 4.50 Å", "energy_meV_per_magnetic_atom": 50}]}, "ground_state": {"method": "r²SCAN", "program": "dft", "energy_above_hull_meV_per_atom": 0}, "notes_on_the_results": {"notes": ["By their coarse meshes of k-points, the list's energies can be several meV off.", "The opposed moments on Sc are too small to count in the order's name, and over 0.5 μB they would make it ferrimagnetic.", "This is the lowest state found from 29 collinear starts. The list's distances and energies, per Co, are from rougher runs with fewer k-points, on the structure relaxed from parallel spins. With the two compared states relaxed and with the full k-points, the best other state lies 13.3 meV per Co higher. The list leaves out further states, from +38 up."]}}